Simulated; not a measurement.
{"formula": "CsCN5", "space_group": "P2_1/c", "property": "surface energy and band edges", "of": {"face": "(1 0 -1)", "termination": "N (out of CsN2), with 2 N at 0.52 Å, CsN (out of CsN2) at 0.75 Å and C2N2 at 1.40 Å beneath it as cut"}, "method": {"name": "r²SCAN on a slab", "program": "dft"}, "notes": ["The cut isn't flat, but goes round some atoms.", "The cut breaks 20.3 Cs–N (3.24 to 3.65 Å) and 0.9 N–N (1.26 Å) bonds per nm², for the two new faces together.", "The slab is bare and stoichiometric. A learned potential (PET-OMat) chose its cut and starting positions, from which r²SCAN relaxed it.", "The remaining notes are on the crystal's structure and ground state.", "The gap in r²SCAN is typically 20 to 30% too narrow, by our tests."], "caution": "Some of these results are doubtful; see the notes after them.", "values": {"surface_energy_J_per_m2": null, "ionisation_energy_eV": null, "electron_affinity_eV": null}, "structure": {"cell": {"a": 4.438, "b": 8.737, "c": 11.881, "beta": 93.81}, "sites": [["Cs", "4e", 0.0886, 0.0276, 0.1909], ["C", "4e", 0.2729, 0.6432, 0.0158], ["N", "4e", 0.0575, 0.5455, 0.9661], ["N", "4e", 0.3803, 0.6496, 0.1242], ["N", "4e", 0.3971, 0.1823, 0.9769], ["N", "4e", 0.4075, 0.7466, 0.952], ["N", "4e", 0.413, 0.2405, 0.8739]], "relaxed_in": "r²SCAN", "starting_structure": "a measured one from the Crystallography Open Database", "slab": {"atoms": 84, "thickness_A": 12.7, "surface_cell": {"a": 8.74, "b": 12.4, "gamma": 90.0}}}, "ground_state": {"method": "r²SCAN", "program": "dft", "energy_above_hull_meV_per_atom": 244, "magnetic_order": "none"}, "notes_on_the_results": {"notes": ["More than 3.5 Å below the face, neighbouring atoms move 0.5 Å against each other as the slab relaxes, so it may no longer be a piece of this crystal. So its figures are unreliable, and none is given as a value."], "on_the_method": {"known_error": "None applies, since it gives no value."}}, "run_times": {"this_property": ["The learned potential PET-OMat, first guess at the structure, which DFT may not use (28 atoms): 13 s on 4 vCPUs (AMD EPYC).", "The learned potential PET-OMat, screening and relaxations of candidate slabs, 3 runs (at most 128 atoms): from 4.3 min (1 face) to 14 min (15 faces) on 16 vCPUs, summing to 23 min.", "r²SCAN relaxation in a fixed cell, 5 runs (cell with vacuum): from 38 s (56 atoms, 8 k-points, 8 steps) to 4.3 min (140 atoms, 6 k-points, 16 steps) on 16 vCPUs (Intel Xeon), summing to 11 min.", "r²SCAN single point, 8 runs: from 10 s (56 atoms, 3 k-points, cell with vacuum) to 91 s (140 atoms, 8 k-points, cell with vacuum) on 16 vCPUs (Intel Xeon), summing to 4.8 min.", "r²SCAN single point, 2 runs (28 atoms): 20 s (36 k-points) and 22 s (40 k-points) on 4 vCPUs (Intel Xeon).", "r²SCAN single point with band energies, 2 runs (cell with vacuum): 78 s (84 atoms, 10 k-points, bands at 26 k-points) and 3.1 min (140 atoms, 8 k-points, bands at 14 k-points) on 16 vCPUs (Intel Xeon).", "r²SCAN single point with band energies, 2 runs (28 atoms, bands at 1 k-point): 10 s (20 k-points) and 12 s (24 k-points) on 4 vCPUs (Intel Xeon).", "HSE06 single point with band energies (28 atoms, 24 k-points, bands at 4 k-points): 20 s on 16 vCPUs (Intel Xeon).", "HSE06 single point, 2 runs (cell with vacuum): 45 s (56 atoms, 3 k-points) and 3.4 min (84 atoms, 4 k-points) on 16 vCPUs (Intel Xeon).", "Together these used 13 vCPU-hours.", "These runs were for 3 cuts of its faces together."]}}